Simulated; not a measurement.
{"formula": "LaZnPO", "space_group": "R-3m", "property": "elastic stiffness", "method": {"name": "r²SCAN, from the stresses under strains of about 1% with the atoms relaxed, at 0 K", "program": "dft", "known_error": "In our tests of r²SCAN on semiconductors and insulators without moments, the bulk modulus was typically 6% from the measured one (167 crystals), and the shear modulus 4%, mostly too high (57)."}, "notes": ["The constants are the independent ones, in Voigt's notation, with x along a and y in the plane of a and b.", "The first three moduli are a polycrystal's, as Hill's means of Reuss's and Voigt's bounds, and they give the sound speeds and the Debye temperature. The hydrostatic bulk modulus is a single crystal's, in the limit of zero pressure. The minimum conductivity is Cahill's estimate of what vibrations alone would carry in the same solid fully disordered, at high temperature, and isn't the crystal's.", "An elastically stable crystal can still have unstable vibrations.", "The remaining notes are on the crystal's structure and ground state.", "The gap in r²SCAN is typically 20 to 30% too narrow, by our tests."], "values": {"bulk_modulus_GPa": 98.5, "shear_modulus_GPa": 54.1, "young_modulus_GPa": 137, "poisson_ratio": 0.27, "elastically_stable": true, "elastic_constants_GPa": {"C11": 181, "C12": 68.5, "C13": 53.9, "C33": 173, "C44": 48.1, "C14": 2.4}, "density_g_per_cm3": 5.64, "hydrostatic_bulk_modulus_GPa": 98.4, "bulk_modulus_bounds_GPa": [98.4, 98.7], "shear_modulus_bounds_GPa": [53.7, 54.4], "universal_anisotropy_index": 0.07, "bulk_over_shear_modulus": 1.82, "young_moduli_along_x_y_z_GPa": [148, 148, 150], "linear_compressibilities_along_x_y_z_per_TPa": [3.19, 3.19, 3.78], "longitudinal_sound_speed_km_per_s": 5.5, "transverse_sound_speed_km_per_s": 3.1, "mean_sound_speed_km_per_s": 3.44, "debye_temperature_K": 388, "minimum_lattice_thermal_conductivity_W_per_m_K": 0.93}, "structure": {"cell": {"a": 4.029, "c": 31.559}, "sites": [["La", "6c", 0, 0, 0.1179], ["Zn", "6c", 0, 0, 0.3042], ["P", "6c", 0, 0, 0.3842], ["O", "6c", 0, 0, 0.1948]], "relaxed_in": "r²SCAN", "starting_structure": "a calculated one from the Alexandria database"}, "ground_state": {"method": "r²SCAN", "program": "dft", "energy_above_hull_meV_per_atom": 0, "magnetic_order": "none"}, "run_times": {"this_property": ["r²SCAN relaxation in a fixed cell for the elastic constants, 4 runs (8 atoms, 128 k-points, 4 steps): 7 to 10 s each on 16 vCPUs, summing to 34 s.", "r²SCAN relaxation in a fixed cell for the elastic constants (8 atoms, 128 k-points, 2 steps): 8 s on 4 vCPUs (AMD EPYC).", "Together these used 9.6 vCPU-minutes."]}}